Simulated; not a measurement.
{"title": "H₂O replacing CH₃ on (*Si)₃Si(CH₃), with a second H₂O as the proton's relay, on Si(111), with one CH₃ on each top Si atom", "sort": "exchange of an end group", "process": "chemical etching, by neutral molecules or atoms in a vacuum, with no ions, light or solvent", "equation": "(*Si)₃Si(CH₃) + H₂O(g) + H₂O(g) → (*Si)₃Si(OH) + CH₄(g) + H₂O(g)", "notation": "A star marks an atom that is bound to the rest of the solid, a dot a dangling bond, and (g) one molecule or atom in the gas.", "surface": "Si(111), with one CH₃ on each top Si atom.", "molecules": ["H₂O, water"], "series": [{"series": "A molecule breaks one of a surface atom's bonds (the proton's relay: H₂O; the surface: Si(111), with one CH₃ on each top Si atom; the site: 1; the bond: to CH₃; the atom's end groups: (CH₃); the atom's bonds to the solid: 3)", "what_changes": "the etchant", "here": "H₂O"}, {"series": "A molecule breaks one of a surface atom's bonds (the etchant: H₂O; the surface: Si(111), with one CH₃ on each top Si atom; the site: 1; the bond: to CH₃; the atom's end groups: (CH₃); the atom's bonds to the solid: 3)", "what_changes": "the proton's relay", "here": "H₂O"}], "method": {"slab": "The slab was cut from the bulk crystal, with 3 bilayers and an H-capped back. The lowest bilayer and its H are held. For this record DFT relaxed all but the 27 held atoms of the slab's 99 (Si₅₄C₉H₃₆), in a periodic cell of 11.53 by 11.53 Å at 120° (1.15 nm²) that is 27.5 Å high. The cell's sides and the held atoms' places were set beforehand, with our DFT code, another plane-wave PAW code.", "dft": "Plane-wave PAW DFT in VASP 6.6.1, with a cutoff of 500 eV, a 2×2 mesh of k-points shifted from Γ by 0.5 and 0.5 of a step, Gaussian smearing of 0.01 eV and a dipole correction. Each gas is one molecule in a box, at the same cutoff. The PAW datasets are VASP's C_GW_new, H_GW, O_GW_new and Si, whose projectors are applied in real space on slabs. Structures were converged on r²SCAN+rVV10's own forces, to 0.03 eV/Å unless a doubt says otherwise, by our optimiser, in which a learned potential only chooses the next point. Each energy is then a single point from a fresh start, with its total moment held at a whole number. Where a closed shell on a slab had orbitals that polarise easily, or a narrow gap, a start with opposed moments was tried too, and a triplet if that won, if the gap was narrow or, in r²SCAN+rVV10, if one atom had filled and empty levels close together. A molecule with a small gap was tried at other total moments. Other methods began from r²SCAN+rVV10's moments, and on a slab kept an open shell's total. The lowest state is given, and that search can miss a lower one. The values in HSE06-D3(BJ), rev-vdW-DF2 and RPBE are such single points on r²SCAN+rVV10's structures, and not those methods' own minima or saddles. RPBE has no dispersion term, so can put a state that dispersion binds, as it does a large adsorbed molecule, far too high. Short launches in RPBE start each run, seed its spins, and print the charges of r²SCAN+rVV10's orbitals, which they then hold still. Their energies and forces, of which VASP can warn, aren't used. HSE06's exact exchange is on VASP's coarser grid (PRECFOCK = Fast), which by an estimate puts about 1% of such cases off by 0.02 to 0.05 eV, or over 10% of a small value.", "search": "Paths were searched with the potential PET-MAD (PET-MAD-S 1.6, learned from r²SCAN without spin), with D3(BJ) added. From 1 choice of reacting atoms it relaxed 157 poses with the bonds half made, tried to climb from 7 of them to saddles, and drove the bonds from 16 other starts, and found 22 paths, repeats included. 5 of the lowest paths were then tried in DFT. The record gives one that runs downhill from the gas if there is one, and otherwise the lowest, preferring those without side reactions. Each saddle has a negative curvature in DFT, and was followed down on both sides. A lower path, or another reaction altogether, may exist. Any barrier between the gas and the path's start wasn't searched for in DFT. Beside those counts, a second search from 27 new starts, with another learned potential, offered DFT two further paths. The lowest product was also sought by a second search, from new starts.", "clusters": "A value “on a cluster” is the slab's in HSE06-D3(BJ), plus the named method's less HSE06-D3(BJ)'s on CH16O2Si4, which is cut from each structure around the reacting atoms, with H on its 9 cut bonds. A gas is its own cluster. Those runs are PySCF's, all-electron and scalar-relativistic (X2C), with density fitting and no counterpoise correction. The functionals are in x2c-TZVPPall with added diffuse functions, and the VV10 and rVV10 terms are evaluated on densities that were converged without them. CCSD(T) is on restricted Hartree–Fock orbitals in x2c-TZVPPall, with a frozen core, and without the empty natural orbitals that MP2 and HSE06 hardly fill. MP2 adds those orbitals and the step to x2c-QZVPPall with diffuse functions, without extrapolating. Whatever the cluster leaves out, such as most of a molecule's binding by dispersion, stays the hybrid's. As a test of the cut, the change from r²SCAN+rVV10 to HSE06-D3(BJ) in the barrier differs by 0.01 eV between cluster and slab, or 0% of that value. In six steps of deposition, ωB97M-V's values on a cluster lay a mean 0.07 eV (6%) from its values on the whole slab in our DFT code, mostly binding more, and 0.19 eV (25%) for one adsorption.", "zero_point_terms": "They are harmonic, from the vibrations of 14 atoms at and around the reacting bonds, with all the others held. DFT's are from central differences of 0.03 Å, which soften the turning of an X–H, so that a free H₂'s or HF's reads up to about 200i cm⁻¹. "}, "known_errors": ["Where 17 saddles from the same search were set against experiments, mostly for small molecules on silicon and metals, r²SCAN+rVV10's energy from the gas was off by 0.38 eV on average (70% of their mean size), and too low in 16. Against seven measured activation energies of eliminations from silanes, halodisilanes and germanes in the gas, r²SCAN+rVV10 with zero-point terms was off by 0.18 eV on average (8%), and missed our mark on the changes between like reactions (0.28 eV off, or about 100% of their mean size). On those molecules ωB97M-V (7%) and CCSD(T) (5%) met our marks. The highest step of one atom's removal didn't predict the measured activation energies of eight whole etches of Si and SiO₂, and missed our mark. Three of those, all by halogens or their atoms, had a stage for which no path to a stable product was found, and the other five were off by 0.8 eV on average (about 80%). These checks, and any counts of repeated searches, are from calculations in our DFT code, another code. The quickest 26 of 28 steps that were searched afresh in both codes had the same sort of outcome, though in one a search found only a part of the path. Their r²SCAN+rVV10 barriers and other energies differed by a mean 0.018 eV (under 2%), and by at most 0.05 eV but for two reaction energies (0.13 and 0.28 eV), whose searches probably found different products. The other 2 weren't compared.", "In a random 44 steps with a whole barrier, a harder search from another seed moved that by a mean 0.04 eV (3%), and lowered no highest saddle by over 0.05 eV, but in two it found only a barrier 0.3 or 0.5 eV (5 or 48%) higher. Of eight with a partial or stray path, it lowered one by 1.05 eV (75% of those barriers' mean). Of 11 with no barrier, it gave a saddle in one. ", "Energies are electronic ones, extrapolated to no smearing, with no zero-point, thermal or entropy terms and no spin–orbit coupling. They hold for this slab and coverage, and the slab's size wasn't varied for this case."], "reacting_bonds": {"mechanism_searched": "The reacting Si atom gains OH, and the C atom from which it parts gains H. The proton goes by way of a second H₂O, which takes it and gives up one of its own.", "site_and_mechanism": "by a relay", "bonds_to_form": ["Si46–O100", "O103–H101", "C64–H104"], "bonds_to_break": ["O100–H101", "O103–H104", "Si46–C64"]}, "outcome": "One saddle was found on the path.", "values": [{"quantity": "barrier", "definition": "The energy of the saddle less that of the adsorbed complex. The path itself starts 0.04 eV above the latter, and no barrier between those two was calculated.", "eV": {"r²SCAN+rVV10": 3.22, "CCSD(T) on a cluster": 3.71, "HSE06-D3(BJ)": 3.44, "rev-vdW-DF2": 3.14, "RPBE": 4.06, "ωB97M-V on a cluster": 3.55}, "agreement": "The slab's 3 methods with dispersion span 0.30 eV, or 9% of r²SCAN+rVV10's value.", "zero_point_term_to_add_eV": {"r²SCAN+rVV10": -0.07}}, {"quantity": "saddle's energy from the gas", "definition": "The energy of the saddle less that of the reactants apart. It's negative where the saddle lies below the gas's level.", "eV": {"r²SCAN+rVV10": 2.71, "CCSD(T) on a cluster": 3.3, "HSE06-D3(BJ)": 2.99, "rev-vdW-DF2": 2.69, "RPBE": 3.97, "ωB97M-V on a cluster": 3.13}, "agreement": "The slab's 3 methods with dispersion agree on the sign, and span 0.30 eV, or 11% of r²SCAN+rVV10's value. RPBE, without dispersion, has the same sign as r²SCAN+rVV10.", "zero_point_term_to_add_eV": {"r²SCAN+rVV10": 0.05}}, {"quantity": "reverse barrier", "definition": "The energy of the saddle less that of the path's end.", "eV": {"r²SCAN+rVV10": 4.07, "CCSD(T) on a cluster": 4.53, "HSE06-D3(BJ)": 4.17, "rev-vdW-DF2": 3.94, "RPBE": 4.97, "ωB97M-V on a cluster": 4.37}, "agreement": "The slab's 3 methods with dispersion span 0.23 eV, or 6% of r²SCAN+rVV10's value.", "zero_point_term_to_add_eV": {"r²SCAN+rVV10": -0.04}}, {"quantity": "adsorption energy", "definition": "The energy of the adsorbed complex less that of the reactants apart. It's negative where the gas binds, before it reacts. Only places near the reacting sites were searched.", "eV": {"r²SCAN+rVV10": -0.51, "CCSD(T) on a cluster": -0.42, "HSE06-D3(BJ)": -0.45, "rev-vdW-DF2": -0.45, "RPBE": -0.09, "ωB97M-V on a cluster": -0.42}, "agreement": "The slab's 3 methods with dispersion agree on the sign, and span 0.06 eV, or 12% of r²SCAN+rVV10's value. RPBE, without dispersion, has the same sign as r²SCAN+rVV10.", "zero_point_term_to_add_eV": {"r²SCAN+rVV10": 0.12}}, {"quantity": "reaction energy", "definition": "The energy of the products apart less that of the reactants apart. It's negative where the step releases energy. The surface after was relaxed from this path's end, and may not be in its lowest form.", "eV": {"r²SCAN+rVV10": -0.94, "CCSD(T) on a cluster": -0.86, "HSE06-D3(BJ)": -0.8, "rev-vdW-DF2": -0.88, "RPBE": -1.05, "ωB97M-V on a cluster": -0.88}, "agreement": "The slab's 3 methods with dispersion agree on the sign, and span 0.14 eV, or 15% of r²SCAN+rVV10's value. RPBE, without dispersion, has the same sign as r²SCAN+rVV10.", "zero_point_term_to_add_eV": {"r²SCAN+rVV10": 0.0}}, {"quantity": "reaction energy before anything leaves", "definition": "The energy of the path's end less that of the reactants apart.", "eV": {"r²SCAN+rVV10": -1.36, "CCSD(T) on a cluster": -1.23, "HSE06-D3(BJ)": -1.19, "rev-vdW-DF2": -1.24, "RPBE": -1.0, "ωB97M-V on a cluster": -1.24}, "agreement": "The slab's 3 methods with dispersion agree on the sign, and span 0.17 eV, or 13% of r²SCAN+rVV10's value. RPBE, without dispersion, has the same sign as r²SCAN+rVV10.", "zero_point_term_to_add_eV": {"r²SCAN+rVV10": 0.09}}, {"quantity": "desorption energy of what leaves", "definition": "The energy of the products apart less that of the path's end. It includes the surface's relaxation afterwards, and no barrier to it was searched for.", "eV": {"r²SCAN+rVV10": 0.43, "CCSD(T) on a cluster": 0.36, "HSE06-D3(BJ)": 0.38, "rev-vdW-DF2": 0.37, "RPBE": -0.04, "ωB97M-V on a cluster": 0.37}, "agreement": "The slab's 3 methods with dispersion agree on the sign, and span 0.06 eV, or 14% of r²SCAN+rVV10's value. RPBE, without dispersion, has the opposite sign to r²SCAN+rVV10.", "zero_point_term_to_add_eV": {"r²SCAN+rVV10": -0.08}}], "rate_constants": {"about": "log₁₀ of rates in s⁻¹ over one saddle at one site, by harmonic transition-state theory. Each takes its method's energies, and r²SCAN+rVV10's quantum vibrations of the atoms that the zero-point terms cover, with those under 50 cm⁻¹ raised to that. The spread is that of the methods with dispersion. It isn't the whole error, since tunnelling, other paths, anharmonic motion and the other atoms' entropy are left out. None is given where a barrier is too low for the theory, or from a molecule that the method binds by under 3kT. They haven't been checked against measurements, and aren't rates of growth or etching.", "tables": [{"of": "From the adsorbed complex over the saddle. The molecule can desorb instead, so this doesn't rank gases by how readily they react.", "rates": [{"celsius": 25, "log10_per_second": {"r²SCAN+rVV10": -43.7, "CCSD(T) on a cluster": -52.0, "HSE06-D3(BJ)": -47.3, "rev-vdW-DF2": -42.4, "RPBE": null, "ωB97M-V on a cluster": -49.3}, "spread_in_decades": 9.6}, {"celsius": 250, "log10_per_second": {"r²SCAN+rVV10": -21.5, "CCSD(T) on a cluster": -26.3, "HSE06-D3(BJ)": -23.6, "rev-vdW-DF2": -20.8, "RPBE": null, "ωB97M-V on a cluster": -24.7}, "spread_in_decades": 5.5}, {"celsius": 600, "log10_per_second": {"r²SCAN+rVV10": -9.8, "CCSD(T) on a cluster": -12.7, "HSE06-D3(BJ)": -11.1, "rev-vdW-DF2": -9.4, "RPBE": null, "ωB97M-V on a cluster": -11.8}, "spread_in_decades": 3.3}]}, {"of": "Backwards from the path's end over the saddle. The molecule can desorb instead, so this doesn't rank gases by how readily they react.", "rates": [{"celsius": 25, "log10_per_second": {"r²SCAN+rVV10": -59.6, "CCSD(T) on a cluster": -67.3, "HSE06-D3(BJ)": -61.3, "rev-vdW-DF2": -57.3, "RPBE": null, "ωB97M-V on a cluster": -64.7}, "spread_in_decades": 10.0}, {"celsius": 250, "log10_per_second": {"r²SCAN+rVV10": -31.2, "CCSD(T) on a cluster": -35.6, "HSE06-D3(BJ)": -32.2, "rev-vdW-DF2": -29.9, "RPBE": null, "ωB97M-V on a cluster": -34.1}, "spread_in_decades": 5.7}, {"celsius": 600, "log10_per_second": {"r²SCAN+rVV10": -16.2, "CCSD(T) on a cluster": -18.9, "HSE06-D3(BJ)": -16.8, "rev-vdW-DF2": -15.5, "RPBE": null, "ωB97M-V on a cluster": -18.0}, "spread_in_decades": 3.4}]}]}, "notes": ["A separate search over sites and conformers found no product of this equation alone that lies more than 0.05 eV below this path's."], "states": {"about": "All of these are r²SCAN+rVV10's, unless a key names another method. An atom's number is its place in the cell, and a bonded neighbour is any atom within about 1.3 times the sum of the covalent radii, which at a saddle can be a mere contact. Energies count from the surface before the step, with any arriving gas far away. An imaginary wavenumber is from DFT's curvature along a direction that the optimiser's model gave, so its size is roughly a lower limit. Stiff vibrations are the harmonic ones above 1300 cm⁻¹, of the atoms around the reacting bonds alone. A slab's gap and edges are those of the whole thin slab at its k-points, surface states and underside included, so they aren't the material's own. Those points omit Γ, so they can overstate even the slab's gap, and serve only to compare states. Where a molecule has no bound empty level, its LUMO is a state of its box. The dipole is the whole cell's, and is positive where its positive end is on top. Bader's charges are left out where their basins were doubtful, and on a slab with covalent bonds between like atoms, where their signs can mislead. Hirshfeld's are on another scale, and are usually several times smaller. ", "in_order": [{"state": "the surface before the step", "is": "a minimum", "lengths_Å": {"Si46–C64": 1.91}, "stiff_vibrations_per_cm": [1446, 1448, 3024, 3109, 3111], "bonded_neighbours_Å": {"Si46": "C64 1.91, Si37 2.36, Si45 2.36, Si43 2.36", "C64": "H66 1.09, H65 1.09, H67 1.09, Si46 1.91"}, "hirshfeld_charges_e": {"Si46": 0.1, "C64": -0.2}, "gap_eV": {"r²SCAN+rVV10": 1.38, "HSE06-D3(BJ)": 1.81}, "band_edges_from_the_vacuum_eV": {"r²SCAN+rVV10": {"highest_filled": -4.1, "lowest_empty": -2.71}, "HSE06-D3(BJ)": {"highest_filled": -4.37, "lowest_empty": -2.56}}, "dipole_e_Å": 0.59}, {"state": "the first arriving gas", "is": "a molecule of H₂O", "lengths_Å": {"O100–H101": 0.96}, "stiff_vibrations_per_cm": [1629, 3778, 3882], "bonded_neighbours_Å": {"O100": "H101 0.96, H102 0.96", "H101": "O100 0.96"}, "hirshfeld_charges_e": {"O100": -0.31, "H101": 0.15}, "homo_lumo_gap_eV": {"r²SCAN+rVV10": 7.19, "HSE06-D3(BJ)": 7.95}}, {"state": "the second arriving gas", "is": "a molecule of H₂O", "lengths_Å": {"O103–H104": 0.96}, "stiff_vibrations_per_cm": [1629, 3778, 3882], "bonded_neighbours_Å": {"O103": "H104 0.96, H105 0.96", "H104": "O103 0.96"}, "hirshfeld_charges_e": {"O103": -0.31, "H104": 0.15}, "homo_lumo_gap_eV": {"r²SCAN+rVV10": 7.19, "HSE06-D3(BJ)": 7.95}}, {"state": "the adsorbed complex", "is": "a minimum off the path, the lowest that was found with the gas whole, which may lie at another site", "energy_eV": -0.51, "lengths_Å": {"O103–H101": 1.88, "O100–H101": 0.97, "O103–H104": 0.97, "H104–C64": 2.4, "H104–H66": 1.98}, "bonded_neighbours_Å": {"C64": "H67 1.09, H65 1.09, H66 1.09, Si46 1.91", "H66": "C64 1.09", "O100": "H102 0.96, H101 0.97", "H101": "O100 0.97", "O103": "H105 0.96, H104 0.97", "H104": "O103 0.97"}, "hirshfeld_charges_e": {"C64": -0.2, "H66": 0.03, "O100": -0.3, "H101": 0.1, "O103": -0.25, "H104": 0.14}, "gap_eV": {"r²SCAN+rVV10": 1.38, "HSE06-D3(BJ)": 1.81}, "dipole_e_Å": 0.65}, {"state": "the path's start", "is": "a minimum", "energy_eV": -0.48, "lengths_Å": {"Si46–O100": 5.25, "O103–H101": 1.9, "C64–H104": 2.51, "O100–H101": 0.97, "O103–H104": 0.96, "Si46–C64": 1.91}}, {"state": "the saddle", "is": "a saddle", "energy_eV": 2.71, "lengths_Å": {"Si46–O100": 1.85, "O103–H101": 1.25, "C64–H104": 1.48, "O100–H101": 1.15, "O103–H104": 1.15, "Si46–C64": 2.33}, "angles_deg": {"H101–O100–Si46": 116, "C64–Si46–O100": 76, "O100–H101–O103": 159, "H104–O103–H101": 80, "O103–H104–C64": 159, "Si46–C64–H104": 86}, "imaginary_wavenumber_per_cm": 1212, "bonded_neighbours_Å": {"Si46": "O100 1.85, C64 2.33, Si43 2.39, Si37 2.40, Si45 2.44", "C64": "H67 1.09, H65 1.09, H66 1.11, Si46 2.33", "O100": "H102 0.97, H101 1.15, Si46 1.85", "H101": "O100 1.15, O103 1.25", "O103": "H105 0.96, H104 1.15, H101 1.25", "H104": "O103 1.15"}, "hirshfeld_charges_e": {"Si46": 0.17, "C64": -0.22, "O100": -0.17, "H101": 0.11, "O103": -0.2, "H104": 0.08}, "gap_eV": {"r²SCAN+rVV10": 1.36, "HSE06-D3(BJ)": 1.78}, "dipole_e_Å": 0.84}, {"state": "the path's end", "is": "a minimum", "energy_eV": -1.36, "lengths_Å": {"Si46–O100": 1.7, "O103–H101": 0.97, "C64–H104": 1.09, "O100–H101": 1.94, "O103–H104": 4.06, "Si46–C64": 6.69}, "bonded_neighbours_Å": {"Si46": "O100 1.70, Si45 2.35, Si43 2.35, Si37 2.36", "C64": "H104 1.09, H66 1.09, H65 1.09, H67 1.09", "O100": "H102 0.96, Si46 1.70", "H101": "O103 0.97", "O103": "H105 0.96, H101 0.97", "H104": "C64 1.09"}, "hirshfeld_charges_e": {"Si46": 0.15, "C64": -0.16, "O100": -0.26, "H101": 0.11, "O103": -0.31, "H104": 0.05}, "gap_eV": {"r²SCAN+rVV10": 1.37, "HSE06-D3(BJ)": 1.8}, "dipole_e_Å": 0.36}, {"state": "the surface after the step", "is": "a minimum", "lengths_Å": {"Si46–O100": 1.69}, "stiff_vibrations_per_cm": [3793], "bonded_neighbours_Å": {"Si46": "O100 1.69, Si43 2.35, Si45 2.36, Si37 2.36", "O100": "H102 0.96, Si46 1.69"}, "hirshfeld_charges_e": {"Si46": 0.15, "O100": -0.28}, "gap_eV": {"r²SCAN+rVV10": 1.37, "HSE06-D3(BJ)": 1.8}, "band_edges_from_the_vacuum_eV": {"r²SCAN+rVV10": {"highest_filled": -4.15, "lowest_empty": -2.77}, "HSE06-D3(BJ)": {"highest_filled": -4.41, "lowest_empty": -2.61}}, "dipole_e_Å": 0.55}, {"state": "the first leaving gas", "is": "a molecule of CH₄", "lengths_Å": {"C64–H104": 1.09}, "bonded_neighbours_Å": {"C64": "H66 1.09, H65 1.09, H67 1.09, H104 1.09", "H104": "C64 1.09"}, "hirshfeld_charges_e": {"C64": -0.16, "H104": 0.04}, "homo_lumo_gap_eV": {"r²SCAN+rVV10": 9.67, "HSE06-D3(BJ)": 10.15}}, {"state": "the second leaving gas", "is": "a molecule of H₂O", "lengths_Å": {"O103–H101": 0.96}, "stiff_vibrations_per_cm": [1632, 3779, 3882], "bonded_neighbours_Å": {"H101": "O103 0.96", "O103": "H101 0.96, H105 0.96"}, "hirshfeld_charges_e": {"H101": 0.15, "O103": -0.31}, "homo_lumo_gap_eV": {"r²SCAN+rVV10": 7.2, "HSE06-D3(BJ)": 7.95}}]}, "structures": {"about": "Positions in Å of the reacting groups and the atoms that hold them, with the vacuum along +z. The minima and saddles are r²SCAN+rVV10's. The slab is periodic in its plane, so two bonded atoms may be printed a cell apart.", "the path's start": "Si37 5.77 5.55 13.75; Si43 1.92 5.55 13.75; Si45 3.84 2.21 13.76; Si46 3.84 4.44 14.53; C64 3.86 4.48 16.44; H65 2.86 4.35 16.86; H66 4.49 3.69 16.85; H67 4.25 5.45 16.75; O100 3.88 2.18 19.27; H101 4.41 2.99 19.41; H102 4.54 1.49 19.17; O103 5.34 4.64 19.37; H104 4.89 5.09 18.64; H105 5.31 5.26 20.11", "the saddle": "Si37 5.76 5.52 13.87; Si43 1.94 5.58 13.86; Si45 3.83 2.29 13.70; Si46 3.82 4.46 14.82; C64 3.69 5.99 16.57; H65 2.64 5.75 16.78; H66 4.04 6.51 17.49; H67 3.74 6.79 15.84; O100 3.48 3.40 16.30; H101 4.12 3.60 17.23; H102 3.44 2.46 16.08; O103 4.91 4.20 17.99; H104 4.59 5.07 17.31; H105 4.51 4.37 18.85", "the path's end": "Si37 5.77 5.55 13.76; Si43 1.91 5.55 13.76; Si45 3.84 2.20 13.73; Si46 3.84 4.42 14.49; C64 3.72 8.69 19.65; H65 3.05 7.86 19.44; H66 3.23 9.62 19.37; H67 4.64 8.59 19.06; O100 3.78 4.40 16.19; H101 4.30 5.31 17.82; H102 4.18 3.61 16.58; O103 4.71 5.26 18.70; H104 3.97 8.71 20.71; H105 4.70 6.16 19.03"}, "run_times": ["search for the step's paths with the learned potential PET-MAD and D3(BJ) (105 atoms): 2,980 s on 16 vCPUs (AMD EPYC).", "starts for a second search with the learned potential PET-MAD and D3(BJ) (105 atoms): 226 s on 8 vCPUs (Intel Xeon).", "searches for saddles and their ends with a learned potential, and not DFT (105 atoms): 50 s on one shared H100.", "single points on a second search's paths with the learned potential PET-MAD and D3(BJ) (105 atoms): 97 s on 4 vCPUs (AMD EPYC).", "search for the lowest product with the learned potential PET-MAD and D3(BJ), 2 runs (102 to 105 atoms): 174 to 203 s each on 16 vCPUs (Intel Xeon).", "first guesses at the step's saddles with the learned potential PET-MAD and D3(BJ) (102 atoms): 325 s on 16 vCPUs (AMD EPYC).", "relaxations with a learned potential, and not DFT (97 atoms): 17 s on one shared H100.", "checks of the proposed structures with the learned potential PET-MAD and D3(BJ) (102 atoms): 35 s on 8 vCPUs (AMD EPYC).", "single points of a molecule or a capped cluster in HSE06-D3(BJ), ωB97M-V, r²SCAN+rVV10, in a triple-zeta basis, in PySCF, 8 runs (3 to 23 atoms): 11 to 187 s each on 8 vCPUs (AMD EPYC, Intel Xeon).", "CCSD(T) of a molecule or a capped cluster in a triple-zeta basis, with MP2 in a quadruple-zeta one, in PySCF, 5 runs (3 to 17 atoms): 6 to 156 s each on 8 vCPUs (AMD EPYC, Intel Xeon).", "CCSD(T) of a molecule or a capped cluster in a triple-zeta basis, with MP2 in a quadruple-zeta one, in PySCF, 3 runs (23 atoms): 462 to 536 s each on 16 vCPUs (AMD EPYC)."]}